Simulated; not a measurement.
{"formula": "La2MgTiO6", "space_group": "C2/m", "property": "band gap", "method": {"name": "HSE06, without phonons or spin–orbit coupling, but for the values that name the coupling", "program": "dft"}, "notes": ["Coordinates of k are in the reciprocal axes of the conventional cell."], "values": {"band_gap_eV": 4.98, "gap_type": "indirect, but nearly direct", "valence_top_at": "Γ", "conduction_bottom_at": "zone-boundary point k = (1, 0, 0)", "least_direct_gap_eV": 5.0, "least_direct_gap_at": "Γ", "band_gap_with_spin_orbit_eV": 4.97}, "structure": {"cell": {"a": 9.626, "b": 5.537, "c": 5.593, "beta": 125.38}, "sites": [["La", "4i", 0.2505, 0, 0.7419], ["Mg", "2a", 0, 0, 0], ["Ti", "2d", 0, 0.5, 0.5], ["O", "4i", 0.2575, 0, 0.1733], ["O", "8j", 0.0459, 0.2548, 0.303]], "relaxed_in": "r²SCAN", "starting_structure": "a calculated one from the Alexandria database"}, "ground_state": {"method": "r²SCAN", "program": "dft", "energy_above_hull_meV_per_atom": 5, "band_gap_eV": 3.7, "magnetic_order": "none"}, "notes_on_the_results": {"notes": ["The gap with spin–orbit coupling is HSE06's, less the 0.01 eV that the coupling takes from the gap in r²SCAN on this structure.", "The remaining notes are on the crystal's structure and ground state.", "The crystal lies 5 meV per atom above another structure of this formula, a measured one (COD 1521493) in space group P2_1/c."], "on_the_method": {"known_error": "In our tests on 35 oxides of early transition metals to which it gave over 4 eV, HSE06's gap was always wider than the measured one, mostly an edge of absorption, by 1.0 eV on average."}}, "run_times": {"this_property": ["HSE06 single point with band energies (10 atoms, 48 k-points, bands at 6 k-points): 11 s on 16 vCPUs (AMD EPYC).", "r²SCAN+SOC single point with band energies (10 atoms, 4×4×4 k-mesh, with a search for the band edges over many further k-points): 8 s on 16 vCPUs (AMD EPYC).", "Together these used 5.1 vCPU-minutes.", "Of these, the runs added for a study of the band edges with spin–orbit coupling (methods run: r²SCAN+SOC) used 2.1 vCPU-minutes.", "A calculation may also rest on runs that weren't added for it."]}}